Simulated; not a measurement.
{"step": "(CH3)2NNH2* → N(CH3)2* + NH2*", "covered_by": "N*, 6 in the cell, or 6.0 a nm²", "face": "Rh(111)", "about": "Part of a network of reactions for the thermal atomic layer deposition of Rh on itself. The slab was cut from the crystal at rev-vdW-DF2's lattice (a = 3.811 Å), and is 6.6 Å thick, with its lowest 50% of atoms held. In rev-vdW-DF2's tests of this slab with Cl, CO and an adatom, a finer k-mesh than the energies' moved an energy of adsorption by up to 0.01 eV (0.6%), a wider cell (where the site was the same) by 0.04 eV (2.1%), and more held layers by 0.06 eV (3.0%), where the percentages are of those energies' mean size. The clean slab has no moment in rev-vdW-DF2, but r²SCAN+rVV10 has a magnetic state that is 3 meV an atom lower, which isn't used.", "method": "Plane-wave PAW DFT in our DFT code. rev-vdW-DF2 made the structures and vibrations, from starts that learned potentials proposed, and r²SCAN+rVV10, optB88-vdW and RPBE are single points on those structures. optB88-vdW is close kin to rev-vdW-DF2, so their agreement shows little. RPBE has no dispersion, so it binds large fragments too weakly, to the slab and to each other. A star marks what is adsorbed. Energies are electronic, with no zero-point energy unless they say so. PET-MAD ran with D3 dispersion. The slab is Rh64, with its lowest 32 atoms held, in a cell of 1.01 nm² by 25 Å, with a dipole correction. Its k-mesh is 2×2 shifted for structures and 3×3 shifted for energies, which are extrapolated from a Gaussian smearing of 0.2 eV. Each energy had a search for lower electronic states. rev-vdW-DF2's also tested for a magnet, and the other methods have spin only where it found one. In a bond or a structure the slab's atoms are marked (s) and the layer's (l), and z is from the slab's highest atom under the layer alone. Atoms count as bonded within 1.22 times the sum of their covalent radii plus 0.1 Å, and hollows of different stacking aren't told apart. Wavenumbers are with the slab held still, so by the reduced mass the stretch of a bond to one of its atoms is too low, by up to about half where that atom is much the lighter. The layer is held still too, so the stretch of a heavy atom's bond to one of its light atoms can be several times too low. The layer's copies are spectators, and whatever the equation names is added to them. Every structure has that same count, which stay whole on the slab but are arranged anew, and its energy is taken against the layer alone, as its own search arranged it, which needn't be the lowest way. What is added can squeeze the spectators into the rest of a small cell, which can cost more than on a wide face at this coverage. Only a metal atom that is added, bare or in a complex, may bond to spectators, and not if one of its ligands is their like. Any other bond to one counts as another species, and so as another step. Whether such a layer would form, or last at a process's temperature, isn't tested here. Each reactant and product is at its lowest found, in a cell of its own with the whole layer.", "the_layer_alone_in_rev-vdW-DF2": {"copies_by_their_bonds": {"N to 3 Rh": 6}}, "search": "The learned potential PET-MAD began 18 scans and 40 guesses with the bonds half made, tried tops in 64 further arrangements of the spectators, and refined the lowest. DFT tried 3 of its lowest paths, and a lower one may exist. Moves between sites, of the spectators too, are taken to be faster than the step.", "known_errors": ["Against 15 barriers of small molecules on Ru, Rh, Ir and NiAl, derived from measurements (three are those of functionals that match molecular beams, one of them RPBE), the mean absolute error was 0.41 eV (46% of the mean size) in rev-vdW-DF2, 0.50 (55%) in r²SCAN+rVV10, 0.35 (39%) in optB88-vdW and 0.16 (18%) in RPBE. On average rev-vdW-DF2 put the 7 from the gas 0.56 eV (77%) too low, the 5 splittings on the surface 0.29 eV (31%) too low and the 3 recombinations 0.28 eV (22%) too high. In rev-vdW-DF2, 29 differences between them of over 0.2 eV (0.87 on average) were 58% off, and 86% had the right sign. So rev-vdW-DF2 missed our pass mark (0.2 eV and 25%, with differences under 50% off and 85% right in sign). RPBE met it. Trends between faces are barely tested. No measured case had a halogen, a precursor or a large ligand, or was on Mo or a silicide.", "That check is of clean faces. Among spectators only two values were checked, water's binding among O on Ru and CO's barrier to burning among O on Rh (with 0.44 of a layer, against the measured 0.5), and the mean absolute error was 0.18 eV (20% of the mean size) in rev-vdW-DF2, 0.33 (37%) in r²SCAN+rVV10, 0.18 (21%) in optB88-vdW and 0.27 (30%) in RPBE. These are too few for a pass.", "A lower arrangement may exist. A fragment that is no step's reactant has seldom had such a start.", "Of 161 random states and tops on covered faces, a search twice as long from another seed found one lower by over 0.1 eV for 29 (18%), by 1.12 eV at most, and only a higher one for 25. It found one for 1 of the 2 that had none.", "In 14 random cases with no spin in the narrower cells, VASP's r²SCAN+rVV10 gave the saddles' heights over their two ends within 0.008 eV of this program's on average (1.0% of their mean size), and 0.04 eV at worst."], "outcome": "The top is a saddle that was converged on DFT's forces, with a negative curvature along its mode. DFT relaxations from its two sides gave the structures before and after it. Those could stop at 0.05 eV/Å, so either may be a shelf and no true minimum.", "top_above_the_reactants_eV": {"covered": {"rev-vdW-DF2": 0.72, "r²SCAN+rVV10": 0.78, "optB88-vdW": 0.71, "RPBE": 0.83, "range": "0.12 eV, 16% of their mean size (0.07 eV without RPBE)"}, "clean": {"rev-vdW-DF2": 0.38, "r²SCAN+rVV10": 0.48, "optB88-vdW": 0.33, "RPBE": 0.33}}, "top_above_the_free_molecule_eV": {"covered": {"rev-vdW-DF2": -1.02, "r²SCAN+rVV10": -1.23, "optB88-vdW": -1.1, "RPBE": 0.46, "range": "1.69 eV, 177% of their mean size (0.21 eV without RPBE)", "signs": "differ, but only by RPBE's"}, "clean": {"rev-vdW-DF2": -1.32, "r²SCAN+rVV10": -1.5, "optB88-vdW": -1.4, "RPBE": -0.03}}, "top_above_the_products_eV": {"covered": {"rev-vdW-DF2": 1.07, "r²SCAN+rVV10": 1.22, "optB88-vdW": 1.05, "RPBE": 1.07, "range": "0.17 eV, 15% of their mean size (0.17 eV without RPBE)"}, "clean": {"rev-vdW-DF2": 1.42, "r²SCAN+rVV10": 1.65, "optB88-vdW": 1.36, "RPBE": 1.29}}, "reaction_energy_eV": {"covered": {"rev-vdW-DF2": -0.35, "r²SCAN+rVV10": -0.45, "optB88-vdW": -0.34, "RPBE": -0.24, "range": "0.21 eV, 61% of their mean size (0.11 eV without RPBE)", "signs": "agree"}, "clean": {"rev-vdW-DF2": -1.04, "r²SCAN+rVV10": -1.17, "optB88-vdW": -1.04, "RPBE": -0.96}}, "rise_of_the_top_from_the_clean_face_eV": {"rev-vdW-DF2": 0.3, "r²SCAN+rVV10": 0.27, "optB88-vdW": 0.3, "RPBE": 0.49, "range": "0.22 eV, 65% of their mean size (0.03 eV without RPBE)", "signs": "agree"}, "rates": {"about": "By transition-state theory, at kT/h over the highest in free energy of the top and the two sides, with no tunnelling, diffusion or count of equivalent paths. Where two fragments meet, a constant is per site, and is to be multiplied by both coverages. The adsorbate's atoms vibrate harmonically on a rigid slab, with imaginary modes and those under 50 cm⁻¹ raised to that, which understates the entropy of what is loosely bound. They leave out the layer's own vibrations and the entropy of its arrangements.", "°C": [200, 300, 400], "forward": {"rev-vdW-DF2_zero_point_change_to_the_top_eV": -0.19, "rev-vdW-DF2_prefactor_over_the_top_at_300_°C_per_s": "5.3e+13", "log10_rate_constant_per_s": {"rev-vdW-DF2": [7.9, 9.0, 9.9], "r²SCAN+rVV10": [7.3, 8.6, 9.4], "optB88-vdW": [8.0, 9.1, 9.9], "RPBE": [6.7, 8.0, 9.0], "range": [1.3, 1.1, 0.9], "range_without_RPBE": [0.7, 0.5, 0.5]}}, "backward": {"rev-vdW-DF2_zero_point_change_to_the_top_eV": -0.1, "rev-vdW-DF2_prefactor_over_the_top_at_300_°C_per_s": "5.3e+13", "log10_rate_constant_per_s": {"rev-vdW-DF2": [3.2, 5.1, 6.5], "r²SCAN+rVV10": [1.6, 3.8, 5.4], "optB88-vdW": [3.4, 5.3, 6.7], "RPBE": [3.2, 5.1, 6.5], "range": [1.8, 1.5, 1.3], "range_without_RPBE": [1.8, 1.5, 1.3]}}, "from_the_gas": {"about": "Of an ideal gas that is trapped at every collision, and then either leaves or takes this step, on 15 sites a nm². It assumes a free way to where the path begins, which may be a ready hole in the layer, so the real chance may be orders of magnitude lower.", "collisions_per_site_and_s_at_10_Pa": [10000.0, 9500.0, 8700.0], "log10_chance_per_collision_if_the_way_in_is_free": {"rev-vdW-DF2": [0.0, 0.0, 0.0], "r²SCAN+rVV10": [0.0, 0.0, 0.0], "optB88-vdW": [0.0, 0.0, 0.0], "RPBE": [-8.6, -7.7, -7.0], "range": [8.6, 7.7, 7.0], "range_without_RPBE": [0.0, 0.0, 0.0]}}}, "in_rev-vdW-DF2": {"apart": {"(CH3)2NNH2*": "N to 1 Rh (×2)", "N(CH3)2*": "N to 2 Rh", "NH2*": "N to 2 Rh"}, "along_the_path": {"before": {"eV_against_the_top_on_the_structures_mesh": -0.63, "parting_N5–N10_Å": 1.49, "bonded": "N to 1 Rh (×2)"}, "top": {"eV_against_the_top_on_the_structures_mesh": 0.0, "parting_N5–N10_Å": 3.03, "bonded": "N to 1 Rh (×2)"}, "after": {"eV_against_the_top_on_the_structures_mesh": -0.31, "parting_N5–N10_Å": 3.49, "bonded": "N to 1 Rh; N to 2 Rh"}}, "at_the_top": {"bonds_to_the_slab_Å": {"N5–Rh(s)": [1.94], "N10–Rh(s)": [1.94]}, "own_bonds_Å": {"C1–N5": 1.45, "N5–C6": 1.45}, "bader_charge_e": -0.16, "bader_charges_e": {"C1": 0.32, "N5": -0.85, "C6": 0.32, "N10": -0.95}, "work_function_eV": {"the_layer_alone": 6.04, "with_it": 4.79}, "wavenumbers_cm-1": "117i 89 108 122 154 190 194 250 270 293 308 352 530 544 729 907 990 1026 1040 1139 1189 1359 1378 1391 1393 1413 1420 1448 2855 2865 2920 2938 2967 3025 3369 3500", "to_the_nearest_spectators_Å": ["H11–N(l) 2.41", "H8–N(l) 2.42", "H12–N(l) 2.43"], "structure_Å": "C1 0.00 0.00 2.77; H2 0.54 0.81 2.26; H3 0.73 -0.81 2.97; H4 -0.40 0.37 3.73; N5 -1.08 -0.51 1.95; C6 -2.03 -1.29 2.71; H7 -2.98 -1.41 2.16; H8 -1.63 -2.31 2.89; H9 -2.22 -0.81 3.69; N10 -2.78 1.99 1.68; H11 -2.56 2.83 2.22; H12 -3.31 1.28 2.19; Rh(s) -1.06 -0.44 0.01; Rh(s) -2.31 1.82 -0.19; N(l) -2.43 4.85 0.93; N(l) -1.08 -3.70 0.99; N(l) -5.02 0.22 0.83"}}, "doubts": ["The barrier to getting through the layer from the gas has no estimate here, and may be what limits this step."], "run_times": ["a search for a fragment's layers with the learned potential PET-MAD (84 atoms): 974 s on 16 vCPUs (AMD EPYC).", "anneals by molecular dynamics, and relaxations with a learned potential, and not DFT (70 atoms): 98 s on one shared H100.", "relaxations with a learned potential, and not DFT (70 atoms): 1 s on one shared H100.", "rev-vdW-DF2 relaxation of a slab in our DFT code, 5 runs (70 atoms): 39 to 153 s each on 16 vCPUs (AMD EPYC, Intel Xeon).", "rev-vdW-DF2 single point on a slab in our DFT code, with a search for lower electronic states, 4 runs (70 to 82 atoms): 27 to 1,672 s each on 16 vCPUs (AMD EPYC, Intel Xeon).", "a search for a fragment's poses with the learned potential PET-MAD (76 atoms): 372 s on 16 vCPUs (AMD EPYC).", "a search for a step's saddles with the learned potential PET-MAD, 2 runs (76 to 82 atoms): 1,230 to 1,778 s each on 16 vCPUs (AMD EPYC).", "a search for a fragment's poses among spectators with the learned potential PET-MAD (82 atoms): 257 s on 16 vCPUs (Intel Xeon).", "rev-vdW-DF2 search for a saddle and its ends in our DFT code, with the learned potential PET-MAD choosing the steps (82 atoms): 4,344 s on 16 vCPUs (Intel Xeon).", "r²SCAN+rVV10 single point on a slab in our DFT code, with a search for lower electronic states, 2 runs (70 to 82 atoms): 403 to 507 s each on 16 vCPUs (Intel Xeon).", "optB88-vdW single point on a slab in our DFT code, with a search for lower electronic states, 2 runs (70 to 82 atoms): 40 to 100 s each on 16 vCPUs (AMD EPYC).", "RPBE single point on a slab in our DFT code, with a search for lower electronic states, 2 runs (70 to 82 atoms): 114 to 151 s each on 16 vCPUs (Intel Xeon).", "rev-vdW-DF2 force constants of an adsorbate by finite differences in our DFT code, 2 runs (82 atoms): 482 to 1,111 s each on 16 vCPUs (AMD EPYC, Intel Xeon)."]}